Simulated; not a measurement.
{"formula": "CaCuAu11", "space_group": "C2/m", "property": "plasma frequency and Fermi velocity", "method": {"name": "r²SCAN", "program": "The DFT code and BoltzTraP2 26.3.1", "known_error": "In our tests on 28 metals, its plasma frequencies missed the measured ones by 13% in the median and were mostly too high, most of all in the magnets Fe and FeSn, at 1.7 and 2.6 times the measured."}, "notes": ["BoltzTraP2 interpolated the bands from 5392 irreducible k-points. The sums over the Fermi surface are at 300 K, without spin–orbit coupling. The plasma frequency is Drude's, unscreened. All electrons are taken to have one mean free path λ, which isn't calculated. Correlations that make electrons heavier are left out."], "values": {"plasma_frequency_eV": 5.3, "rms_fermi_velocity_1e5_m_per_s": 9.07, "resistivity_times_mean_free_path_1e-16_ohm_m2": 16.8, "lowest_plasma_frequency_eV": 4.78, "highest_plasma_frequency_eV": 5.74, "resistivity_times_mean_free_path_along_best_axis_1e-16_ohm_m2": 14.8, "resistivity_times_mean_free_path_along_worst_axis_1e-16_ohm_m2": 19.5}, "structure": {"cell": {"a": 5.571, "b": 13.354, "c": 7.006, "beta": 112.01}, "sites": [["Ca", "2a", 0, 0, 0], ["Cu", "2d", 0, 0.5, 0.5], ["Au", "2c", 0, 0, 0.5], ["Au", "4e", 0.25, 0.25, 0], ["Au", "8j", 0.0965, 0.3947, 0.2196], ["Au", "8j", 0.1839, 0.1678, 0.352]], "relaxed_in": "r²SCAN", "starting_structure": "a calculated one from the Alexandria database"}, "ground_state": {"method": "r²SCAN", "program": "dft", "energy_above_hull_meV_per_atom": 21, "magnetic_order": "none"}, "notes_on_the_results": {"notes": ["The plasma frequency is 5.74 eV along c, 5.34 along b and 4.78 normal to the bc plane, with a root mean square of 5.30. On their own k-mesh, these sums have 0.24 states per eV and atom at the Fermi level.", "The resistivity times λ is 14.8 × 10⁻¹⁶ Ω m² at 7° from c, 16.6 along b and 19.5 at 7° from the normal to the bc plane, with a harmonic mean of 16.8."]}, "run_times": {"this_property": ["r²SCAN single point with band energies, 18 runs (13 atoms, 240 k-points): from 22 s (bands at 114 k-points) to 83 s (bands at 674 k-points) on 16 vCPUs, summing to 14 min.", "BoltzTraP2, band interpolation and Boltzmann transport, 4 runs (13 atoms, 5 bands): from 6 s (114 irreducible k-points) to 20 s (1,845 irreducible k-points) on 4 vCPUs (AMD EPYC), summing to 42 s.", "BoltzTraP2, band interpolation and Boltzmann transport (13 atoms, 5 bands, 5,392 irreducible k-points): 72 s on 32 vCPUs (AMD EPYC).", "Together these used 4.4 vCPU-hours."]}}